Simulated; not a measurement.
{"material": "Pt₃Sn(111) on La₂O₃(0001) (A-type sesquioxide structure)", "family": "metal films on oxides and halides", "design": {"metal": "Pt3Sn(111)", "substrate": "La2O3(0001)"}, "interface": "Pt₃Sn(111) on La₂O₃(0001) (A-type sesquioxide structure)", "metal_structure": "L1₂", "model": "A clean film on a clean face, at 0 K. It is strained to a common cell with at least six of its atoms to a layer, and never to a smaller one or a multiple of that, even where the two lattices match, so it usually meets the face at many different sites. The work of adhesion is the work to part them, or twice the metal's surface energy if that is less. The contact angle follows from it by the Young–Dupré equation.", "method": "r²SCAN+rVV10 with PAW at 450 eV, in the DFT code. The learned potential PET-MAD searched for the face's reconstruction and the film's placing, and DFT relaxed the lowest that it found, with the ceramic's lower half held and the film's outer layers rigid. There is no dipole correction. Each material's crystal and surface energy, and an insulator's band edges, were calculated once beforehand, and aren't among this design's timed runs.", "check_against_measurements": {"summary": "The work of adhesion was compared with published wetting, mostly read at second hand (Harding 1970, Ogino 1973, Li 1992, Gladkikh 2015, and others). Nearly all is of liquid drops, whose works were divided by 0.78, the median ratio of the liquids' measured tensions to the calculated surface energies. On 46 pairs, changes were 0.73 J/m² off, against 0.84 for predicting none, but changes of substrate alone were no better than predicting none, and Fe, Co and Ni on silica came out about 1 J/m² too low. So the least change is supported only for a change of metal. A single contact angle, fitted to all pairs, does better, at 0.60. Pairs that reacted in the laboratory were left out, though some are allowed here, such as Ti on MgO. The angle was not scored, and the height and the barrier are unchecked. Three pairs that were found later, on Y₂O₃ and BaTiO₃, were missed by 0.4 to 0.6 J/m², and leave those figures nearly as they are. Only 16 of the listed crystals were compared, so the rest are unchecked, as are films of Sb, Bi and compounds.", "properties": {"work of adhesion": {"bar": "missed, with an error in a change of 0.73 J/m² where at most 0.45 was allowed, and 73% of signs right where 80% were needed", "least_change_taken_as_resolved": "0.8 J/m²"}}, "failed": {"a work of adhesion's change between two substrates": "an error in a change of 0.68 J/m², against a bar of 0.45 and 0.60 for predicting no change"}}, "known_limit": "The work to part is the strained film's, while the metal's surface energy is the unstrained one. The contact angle, the cap on the work of adhesion and any interface energy therefore mix the two, and may be biased where the strain changes the film's area by over 5%, as it does in this cell. The size of that bias wasn't calculated.", "warnings": ["The film is perfectly ordered, and none of its elements is let gather at a face. Its contact angle is only formal."], "work_of_adhesion_J_per_m2": 1.13, "work_to_part_J_per_m2": 1.13, "work_to_part_before_sides_relax_J_per_m2": 1.72, "work_to_part_by_PET_MAD_J_per_m2": 0.71, "given_back_as_sides_relax_J_per_m2": {"film": 0.14, "ceramic": 0.44}, "contact_angle_degrees": 110, "metal_surface_energy_J_per_m2": 1.71, "ceramic_surface_energy_mean_of_both_faces_J_per_m2": 0.98, "first_layer_above_highest_ceramic_atom_angstrom": 2.17, "first_layer_to_nearest_ceramic_atom": {"Pt–O": {"least_angstrom": 2.08, "mean_angstrom": 3.02, "film_atoms": 12, "film_atoms_near_the_least": 4, "near_means_within_angstrom": 0.35}, "Pt–La": {"least_angstrom": 3.07, "mean_angstrom": 3.43, "film_atoms": 12, "film_atoms_near_the_least": 7, "near_means_within_angstrom": 0.35}, "Sn–O": {"least_angstrom": 2.11, "mean_angstrom": 3.04, "film_atoms": 4, "film_atoms_near_the_least": 1, "near_means_within_angstrom": 0.35}, "Sn–La": {"least_angstrom": 3.46, "mean_angstrom": 3.56, "film_atoms": 4, "film_atoms_near_the_least": 4, "near_means_within_angstrom": 0.35}}, "in_the_top_angstrom_of_a_cell_of_the_bare_face": "1 O and 1 La", "area_angstrom2": 120.3, "film_principal_strains": [0.0393, 0.0393], "angle_as_laid_between_film_shortest_in_plane_bond_and_face_shortest_repeat_degrees": 0.0, "k_mesh": [3, 3, 1], "electron_barrier_with_HSE06_edges_eV": 2.91, "ceramic_HSE06_gap_on_its_mesh_eV": 5.29, "barrier_range_over_the_middle_atoms_eV": 0.73, "barrier_definition": "The bulk's HSE06 conduction edge, lined up on the electrostatic potential at the slab's middle atoms, less the slab's r²SCAN+rVV10 Fermi level. The range is the span of those atoms' line-ups. That span is between single sites of a thin, relaxed slab, and isn't the mean's error. In 173 test designs the innermost atoms alone moved the mean by at most about 0.25 eV.", "bulk_HSE06_and_r2SCAN_edges_seconds_on_16_CPUs": 53, "crystals": ["Pt₃Sn is indexed in Pm-3m, with a = 4.010 Å, as DFT relaxed it. It started from the Crystallography Open Database's entry 1523555, which PET-MAD relaxed first."], "structure_relaxed_by_PET_MAD": {"cell_angstrom": [[11.786, 0.0, 0.0], [-5.893, 10.207, 0.0], [0.0, 0.0, 30.65]], "elements": ["O", "O", "O", "O", "O", "O", "O", "O", "O", "La", "La", "La", "La", "La", "La", "La", "La", "La", "O", "O", "O", "O", "O", "O", "O", "O", "O", "La", "La", "La", "La", "La", "La", "La", "La", "La", "O", "O", "O", "O", "O", "O", "O", "O", "O", "O", "O", "O", "O", "O", "O", "O", "O", "O", "La", "La", "La", "La", "La", "La", "La", "La", "La", "O", "O", "O", "O", "O", "O", "O", "O", "O", "La", "La", "La", "La", "La", "La", "La", "La", "La", "O", "O", "O", "O", "O", "O", "O", "O", "O", "Pt", "Pt", "Pt", "Pt", "Pt", "Pt", "Pt", "Pt", "Pt", "Pt", "Pt", "Pt", "Sn", "Sn", "Sn", "Sn", "Pt", "Pt", "Pt", "Pt", "Pt", "Pt", "Pt", "Pt", "Pt", "Pt", "Pt", "Pt", "Sn", "Sn", "Sn", "Sn", "Pt", "Pt", "Pt", "Pt", "Pt", "Pt", "Pt", "Pt", "Pt", "Pt", "Pt", "Pt", "Sn", "Sn", "Sn", "Sn", "Pt", "Pt", "Pt", "Pt", "Pt", "Pt", "Pt", "Pt", "Pt", "Pt", "Pt", "Pt", "Sn", "Sn", "Sn", "Sn"], "positions_angstrom": [[0.006, 2.272, 5.5], [-1.959, 5.675, 5.5], [-3.923, 9.077, 5.5], [3.934, 2.272, 5.5], [1.97, 5.675, 5.5], [0.006, 9.077, 5.5], [7.863, 2.272, 5.5], [5.898, 5.675, 5.5], [3.934, 9.077, 5.5], [1.982, 1.147, 6.103], [0.018, 4.549, 6.103], [-1.947, 7.951, 6.103], [5.91, 1.147, 6.103], [3.946, 4.549, 6.103], [1.982, 7.951, 6.103], [9.839, 1.147, 6.103], [7.875, 4.549, 6.103], [5.91, 7.951, 6.103], [5.874, 10.192, 7.606], [9.803, 3.388, 7.606], [7.838, 6.79, 7.606], [-1.983, 10.192, 7.606], [1.945, 3.388, 7.606], [-0.019, 6.79, 7.606], [1.945, 10.192, 7.606], [5.874, 3.388, 7.606], [3.91, 6.79, 7.606], [0.004, 2.271, 9.084], [-1.96, 5.673, 9.084], [-3.925, 9.076, 9.084], [3.933, 2.271, 9.084], [1.968, 5.673, 9.084], [0.004, 9.076, 9.084], [7.861, 2.271, 9.084], [5.897, 5.673, 9.084], [3.933, 9.076, 9.084], [1.964, 1.134, 9.743], [-0.0, 4.536, 9.743], [-1.964, 7.939, 9.743], [5.893, 1.134, 9.743], [3.929, 4.536, 9.743], [1.964, 7.939, 9.743], [9.822, 1.134, 9.743], [7.857, 4.536, 9.743], [5.893, 7.939, 9.743], [-0.012, 2.249, 11.826], [-1.921, 5.715, 11.619], [-3.867, 9.089, 11.651], [3.896, 2.254, 11.478], [1.939, 5.662, 11.467], [-0.017, 9.056, 11.453], [7.915, 2.242, 11.545], [5.847, 5.658, 11.468], [3.934, 9.135, 11.563], [2.051, 1.139, 12.319], [0.045, 4.623, 12.333], [-1.869, 7.972, 12.311], [5.889, 1.107, 12.166], [3.889, 4.539, 12.142], [1.94, 7.937, 12.2], [9.778, 1.113, 12.307], [7.822, 4.576, 12.174], [5.893, 7.903, 12.224], [11.716, -0.721, 13.967], [9.158, 3.703, 13.882], [7.484, 6.541, 13.83], [4.252, 0.232, 13.652], [2.346, 3.611, 13.686], [0.322, 6.942, 13.572], [7.503, -0.088, 13.803], [5.822, 3.319, 13.818], [3.852, 6.711, 13.816], [-0.053, 2.24, 15.55], [-2.218, 5.547, 15.307], [-4.099, 8.928, 15.37], [3.894, 2.259, 15.133], [1.913, 5.606, 15.21], [-0.047, 9.109, 15.262], [7.724, 2.278, 15.166], [5.725, 5.543, 15.165], [3.915, 9.015, 15.364], [1.86, 1.083, 15.045], [-0.132, 4.443, 14.954], [-2.036, 7.872, 14.946], [5.805, 1.217, 16.122], [3.836, 4.473, 16.141], [1.939, 7.853, 16.017], [9.808, 1.153, 14.993], [7.589, 4.468, 16.151], [5.744, 7.661, 16.176], [13.3, 9.882, 18.486], [15.861, 5.171, 18.138], [7.19, 9.81, 18.384], [10.286, 4.594, 18.365], [11.278, 11.805, 18.142], [13.862, 7.222, 18.036], [5.706, 12.261, 18.485], [8.454, 7.189, 18.438], [10.011, 9.465, 18.37], [13.1, 4.472, 18.406], [4.357, 9.743, 18.427], [7.499, 4.525, 18.216], [2.92, 12.23, 18.434], [5.713, 7.317, 18.25], [8.562, 12.238, 18.405], [11.289, 7.105, 18.392], [4.214, 11.404, 20.693], [7.075, 6.09, 20.572], [10.133, 11.408, 20.582], [13.135, 6.372, 20.535], [8.671, 3.745, 20.615], [5.755, 8.799, 20.633], [14.709, 3.77, 20.597], [11.646, 8.876, 20.596], [1.188, 11.594, 20.599], [4.229, 6.303, 20.565], [7.219, 11.425, 20.677], [10.119, 6.29, 20.656], [11.635, 3.792, 20.638], [8.63, 8.838, 20.623], [5.632, 3.719, 20.039], [2.817, 8.755, 20.528], [1.305, 13.108, 22.835], [4.251, 8.004, 22.835], [7.198, 13.108, 22.835], [10.144, 8.004, 22.835], [2.778, 10.556, 22.835], [5.725, 5.452, 22.835], [8.671, 10.556, 22.835], [11.618, 5.452, 22.835], [4.251, 13.108, 22.835], [7.198, 8.004, 22.835], [10.144, 13.108, 22.835], [13.091, 8.004, 22.835], [11.618, 10.556, 22.835], [14.564, 5.452, 22.835], [5.725, 10.556, 22.835], [8.671, 5.452, 22.835], [13.091, 9.705, 25.15], [16.037, 4.602, 25.15], [7.198, 9.705, 25.15], [10.144, 4.602, 25.15], [11.618, 12.257, 25.15], [14.564, 7.154, 25.15], [5.725, 12.257, 25.15], [8.671, 7.154, 25.15], [10.144, 9.705, 25.15], [13.091, 4.602, 25.15], [4.251, 9.705, 25.15], [7.198, 4.602, 25.15], [2.778, 12.257, 25.15], [5.725, 7.154, 25.15], [8.671, 12.257, 25.15], [11.618, 7.154, 25.15]]}, "structure_relaxed_by_DFT": {"cell_angstrom": [[11.786, 0.0, 0.0], [-5.893, 10.207, 0.0], [0.0, 0.0, 30.65]], "elements": ["O", "O", "O", "O", "O", "O", "O", "O", "O", "La", "La", "La", "La", "La", "La", "La", "La", "La", "O", "O", "O", "O", "O", "O", "O", "O", "O", "La", "La", "La", "La", "La", "La", "La", "La", "La", "O", "O", "O", "O", "O", "O", "O", "O", "O", "O", "O", "O", "O", "O", "O", "O", "O", "O", "La", "La", "La", "La", "La", "La", "La", "La", "La", "O", "O", "O", "O", "O", "O", "O", "O", "O", "La", "La", "La", "La", "La", "La", "La", "La", "La", "O", "O", "O", "O", "O", "O", "O", "O", "O", "Pt", "Pt", "Pt", "Pt", "Pt", "Pt", "Pt", "Pt", "Pt", "Pt", "Pt", "Pt", "Sn", "Sn", "Sn", "Sn", "Pt", "Pt", "Pt", "Pt", "Pt", "Pt", "Pt", "Pt", "Pt", "Pt", "Pt", "Pt", "Sn", "Sn", "Sn", "Sn", "Pt", "Pt", "Pt", "Pt", "Pt", "Pt", "Pt", "Pt", "Pt", "Pt", "Pt", "Pt", "Sn", "Sn", "Sn", "Sn", "Pt", "Pt", "Pt", "Pt", "Pt", "Pt", "Pt", "Pt", "Pt", "Pt", "Pt", "Pt", "Sn", "Sn", "Sn", "Sn"], "positions_angstrom": [[0.006, 2.272, 5.5], [-1.959, 5.675, 5.5], [-3.923, 9.077, 5.5], [3.934, 2.272, 5.5], [1.97, 5.675, 5.5], [0.006, 9.077, 5.5], [7.863, 2.272, 5.5], [5.898, 5.675, 5.5], [3.934, 9.077, 5.5], [1.982, 1.147, 6.103], [0.018, 4.549, 6.103], [-1.947, 7.951, 6.103], [5.91, 1.147, 6.103], [3.946, 4.549, 6.103], [1.982, 7.951, 6.103], [9.839, 1.147, 6.103], [7.875, 4.549, 6.103], [5.91, 7.951, 6.103], [5.874, 10.192, 7.606], [9.803, 3.388, 7.606], [7.838, 6.79, 7.606], [-1.983, 10.192, 7.606], [1.945, 3.388, 7.606], [-0.019, 6.79, 7.606], [1.945, 10.192, 7.606], [5.874, 3.388, 7.606], [3.91, 6.79, 7.606], [0.004, 2.271, 9.084], [-1.96, 5.673, 9.084], [-3.925, 9.076, 9.084], [3.933, 2.271, 9.084], [1.968, 5.673, 9.084], [0.004, 9.076, 9.084], [7.861, 2.271, 9.084], [5.897, 5.673, 9.084], [3.933, 9.076, 9.084], [1.964, 1.134, 9.743], [0.0, 4.536, 9.743], [-1.964, 7.939, 9.743], [5.893, 1.134, 9.743], [3.929, 4.536, 9.743], [1.964, 7.939, 9.743], [9.822, 1.134, 9.743], [7.857, 4.536, 9.743], [5.893, 7.939, 9.743], [-0.014, 2.263, 11.821], [-1.915, 5.717, 11.634], [-3.874, 9.08, 11.614], [3.901, 2.258, 11.494], [1.946, 5.669, 11.493], [-0.02, 9.062, 11.469], [7.884, 2.231, 11.553], [5.852, 5.668, 11.514], [3.938, 9.131, 11.568], [2.026, 1.123, 12.277], [0.044, 4.6, 12.305], [-1.897, 7.978, 12.286], [5.871, 1.101, 12.143], [3.89, 4.529, 12.121], [1.948, 7.951, 12.171], [9.786, 1.124, 12.273], [7.846, 4.557, 12.153], [5.905, 7.937, 12.184], [11.785, -0.474, 13.832], [9.322, 3.601, 13.797], [7.592, 6.597, 13.779], [4.149, 0.175, 13.623], [2.258, 3.565, 13.66], [0.371, 7.017, 13.676], [7.58, -0.112, 13.79], [5.848, 3.362, 13.755], [3.861, 6.796, 13.821], [-0.053, 2.271, 15.326], [-2.168, 5.576, 15.242], [-4.005, 8.998, 15.265], [3.911, 2.288, 15.08], [1.935, 5.652, 15.187], [-0.001, 9.079, 15.228], [7.748, 2.262, 15.106], [5.791, 5.586, 15.069], [3.919, 9.022, 15.231], [1.925, 1.125, 15.277], [-0.094, 4.531, 14.957], [-1.988, 7.882, 14.995], [5.805, 1.213, 16.037], [3.902, 4.51, 16.012], [1.996, 7.871, 16.117], [9.775, 1.122, 15.146], [7.626, 4.464, 16.028], [5.81, 7.756, 16.041], [13.202, 9.859, 18.477], [15.914, 5.147, 18.013], [7.262, 9.703, 18.408], [10.325, 4.598, 18.317], [11.195, 11.758, 18.052], [14.144, 7.287, 18.131], [5.664, 12.263, 18.381], [8.458, 7.102, 18.378], [10.058, 9.333, 18.323], [13.128, 4.41, 18.369], [4.286, 9.637, 18.432], [7.577, 4.422, 18.104], [2.918, 12.146, 18.382], [5.748, 7.327, 18.104], [8.491, 12.161, 18.31], [11.449, 7.036, 18.389], [4.243, 11.369, 20.62], [7.002, 6.005, 20.461], [10.088, 11.374, 20.496], [13.117, 6.267, 20.506], [8.644, 3.706, 20.529], [5.757, 8.724, 20.563], [14.786, 3.757, 20.508], [11.637, 8.872, 20.563], [1.102, 11.636, 20.516], [4.188, 6.336, 20.418], [7.174, 11.406, 20.594], [10.032, 6.237, 20.586], [11.622, 3.751, 20.594], [8.644, 8.785, 20.589], [5.627, 3.698, 19.838], [2.773, 8.78, 20.551], [1.285, 13.078, 22.753], [4.232, 7.975, 22.753], [7.178, 13.078, 22.753], [10.125, 7.975, 22.753], [2.758, 10.526, 22.753], [5.705, 5.423, 22.753], [8.652, 10.526, 22.753], [11.598, 5.423, 22.753], [4.232, 13.078, 22.753], [7.178, 7.975, 22.753], [10.125, 13.078, 22.753], [13.071, 7.975, 22.753], [11.598, 10.526, 22.753], [14.544, 5.423, 22.753], [5.705, 10.526, 22.753], [8.652, 5.423, 22.753], [13.071, 9.676, 25.068], [16.018, 4.572, 25.068], [7.178, 9.676, 25.068], [10.125, 4.572, 25.068], [11.598, 12.228, 25.068], [14.544, 7.124, 25.068], [5.705, 12.228, 25.068], [8.652, 7.124, 25.068], [10.125, 9.676, 25.068], [13.071, 4.572, 25.068], [4.232, 9.676, 25.068], [7.178, 4.572, 25.068], [2.758, 12.228, 25.068], [5.705, 7.124, 25.068], [8.652, 12.228, 25.068], [11.598, 7.124, 25.068]]}, "notes_on_the_results": {"warnings": ["The ceramic's top, from which the height is taken, is at its highest O, and 0.34 Å above the bare face's. Of the atoms in its outer 1 Å, 5 of 9 O have risen by 0.24 to 0.34 Å, 1 of 9 La has risen by 0.16 Å and 4 of 9 O have sunk by 0.50 to 0.82 Å. The rest have kept their heights within 0.1 Å."]}, "run_times": ["search of a film's placings with PET-MAD (154 atoms): 130 s on 16 vCPUs (Intel Xeon).", "r²SCAN+rVV10 relaxation of a slab, 5 runs (64 to 154 atoms): 40 to 1,160 s each on 16 vCPUs (AMD EPYC, Intel Xeon).", "r²SCAN+rVV10 levels of a slab (154 atoms): 276 s on 16 vCPUs (Intel Xeon)."]}